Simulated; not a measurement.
{"formula": "La5Pd5Cu2", "space_group": "C2/m", "property": "orbital make-up of the electronic states", "method": {"name": "r²SCAN, with Löwdin's projections of the states", "program": "our DFT code", "known_error": "In our tests on 61 crystals, our DFT code and VASP agreed within 0.05 eV on a centre and 1 point on a share nine times in ten, but another choice of orbitals often changes a share by 10 to 60% of itself, and typically moves a centre by 0.1 eV, or by 0.3 for an early metal's d and 0.7 for a metal's p."}, "notes": ["Our DFT code projects the states on free atoms' orbitals, made orthogonal by Löwdin's method, and our own script averages over energy, so counts and shares are approximate.", "A shell's centre is the mean energy of the middle 80% of its filled states, over all its element's atoms, and its marks are the means around their 10% and 90% points. Its count includes its share of the bonds, so a formally empty shell has one too.", "Energies are from the Fermi level, and states are counted down to −12 eV, or −17 for La 5d. A shell may have gaps between its marks, so its centre is a mean and needn't be a level. Weight in a distant band can pull a mark far out, and the centre too.", "Densities of states are of both spins, and are converged to about 5%, except beside narrow peaks and in dips. Those at the Fermi level are averaged over about 0.1 eV, so beside a steep edge they take in its tail.", "The rest of the states lies in shells that aren't named, such as most elements' outer s, or in no orbital, as between the atoms. Most metals' empty p shells aren't projected on, so their neighbours' counts and shares take in part of that weight.", "The d shell of La is wide enough to take in part of the neighbours' states, so its weight in the filled states and at the Fermi level can be too high.", "The f shell of La is empty in the free atom, so its count is mixed in from other states, and its weight in the filled states and at the Fermi level depends much on the projection."], "values": {"filled_shells": {"La 5d": {"electrons_per_atom": 2.1, "centre_eV": -2.27, "lower_mark_eV": -4.3, "upper_mark_eV": -0.3}, "La 4f": {"electrons_per_atom": 0.2, "centre_eV": -2.26, "lower_mark_eV": -3.9, "upper_mark_eV": -0.2}, "Pd 4d": {"electrons_per_atom": 9.3, "centre_eV": -3.3, "lower_mark_eV": -4.2, "upper_mark_eV": -2.2}, "Cu 3d": {"electrons_per_atom": 9.7, "centre_eV": -3.11, "lower_mark_eV": -4.1, "upper_mark_eV": -2.2}}, "states_at_the_fermi_level_per_eV_per_atom": 0.61, "mean_states_per_eV_per_atom_in_ranges_from_the_fermi_level": {"−1.5 to 0 eV": 0.44, "−0.3 to 0 eV": 0.62, "0 to 0.3 eV": 0.67, "0 to 1.5 eV": 0.99}, "shares_at_the_fermi_level_percent": {"La 5d": 59, "Pd 4d": 8, "La 4f": 6, "Cu 3d": 2, "the rest": 25}, "states_at_the_fermi_level_per_eV_per_atom_of_its_element": {"La 5d": 0.87, "La 4f": 0.085, "Pd 4d": 0.12, "Cu 3d": 0.069}}, "structure": {"cell": {"a": 15.457, "b": 4.104, "c": 11.417, "beta": 128.82}, "sites": [["La", "2a", 0, 0, 0], ["La", "4i", 0.1019, 0, 0.4181], ["La", "4i", 0.1986, 0, 0.8231], ["Pd", "2d", 0, 0.5, 0.5], ["Pd", "4i", 0.2648, 0, 0.3314], ["Pd", "4i", 0.4308, 0, 0.1413], ["Cu", "4i", 0.3588, 0, 0.7417]], "relaxed_in": "r²SCAN", "starting_structure": "a calculated one from the Alexandria database"}, "ground_state": {"method": "r²SCAN", "program": "our DFT code", "energy_above_hull_meV_per_atom": 41, "magnetic_order": "none"}, "notes_on_the_results": {"notes": ["Within 1.5 eV of the Fermi level the density of states, per eV and atom and averaged over about 0.1 eV, is highest (1.52) at +1.35 eV. Within 1.5 eV of the Fermi level it is lowest (0.29) at −0.80 eV."]}, "run_times": {"this_property": ["Our DFT code, r²SCAN single point with density of states (12 atoms, 9×9×9 k-mesh, 17×17×17 k-mesh for the density of states): 4.4 min on 16 vCPUs (AMD EPYC)."]}}